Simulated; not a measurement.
{"material": "As in Ru", "family": "solutes and basal stacking faults in ruthenium and titanium", "design": {"metal": "Ru", "solute": "As"}, "subject": "A solute's effect on the basal stacking fault I₂ of an hcp metal", "method": "The DFT code: r²SCAN with PAW at 420 eV and Gaussian smearing of 0.2 eV, extrapolated to none. Periodic stacks of six basal layers of four atoms, with and without the intrinsic fault I₂, have their atoms relaxed in a fixed cell, on a mesh of 17×17×6 k-points in Ru and 15×15×6 in Ti. A solute's volume comes from the stress in a crystal of 96 atoms, which the learned potential PET-OMat (for Ru) or PET-MAD (for Ti) relaxes first. V, Cr, Mn, Fe and Co are given a starting spin. If that potential finds that a rattle lowers any stack with the solute, all four start from its rattled minima, on a coarser mesh.", "check_against_measurements": {"summary": "No measured slope was found for any hcp metal, so the checks are on others. Five solutes' slopes in Cu and Ag were off by 60% of their size, and the ratio between two pure fcc metals' faults by about 30%. A sixth slope, of Mg in Al (Kritzinger 1967), whose measured change is within its own error, was missed by 36 mJ/m² for each at.%. The one hcp metal with a measured fault, Co, came out with the wrong sign (−75 mJ/m², against 27, Korner 1983), and so isn't offered.", "properties": {"slope of the stacking-fault energy": {"bar": "unchecked", "least_change_taken_as_resolved": "20 mJ/m² per at.%"}}}, "limits": "All is at 0 K. The solute takes the place of a metal atom and lies at random, so it doesn't gather at the fault, and whether it would dissolve or precipitate isn't tested. Each solute has six images of itself two bond lengths away in its layer, with their spins parallel, and the slope is that between 0 and 4.2 at.%. A solute with spin starts from one state in each cell, and no lower one is sought.", "values": [{"property": "volume that one dissolved atom adds", "value": 1.249, "unit": "Å³"}, {"property": "stacking-fault energy of the pure metal", "value": 702.062, "unit": "mJ/m²"}, {"property": "slope of the stacking-fault energy", "value": -46.273, "unit": "mJ/m² per at.%"}], "report": "Ru is hcp here, with a = 2.704 Å, c = 4.262 Å and a bulk modulus of 339 GPa.\nIn the grain, As (in place of one Ru, 12 neighbours at 2.66–2.74 Å and the next at 3.79) changes the volume by +1.25 Å³, or +9% of one Ru atom's. The learned potential PET-OMat relaxed that cell, and r²SCAN relaxed it further.\nAt 0 K, the intrinsic stacking fault of pure Ru costs 702.1 mJ/m². With As as a quarter of the first, second or third layer from the fault, it costs 333.3, 501.3 or 693.1. Their mean, 509.3, stands for a random solution of 4.2 at.%, at that solution's own volume, so each at.% changes the fault's energy by -46.27 mJ/m².\nIn the learned potential PET-OMat a rattle lowers at least one of the stacks with As, so DFT relaxed all four from that potential's rattled minima. As ends 0.00 Å from the centre of its neighbours with no fault, and 0.03, 0.01 and 0.01 Å with one.", "cells": [{"cell": "clean grain", "k_mesh": [5, 5, 5], "energy_eV": -565507.420461315, "stress_GPa": [[-0.1759, 0.0, -0.0], [0.0, -0.1759, -0.0], [-0.0, -0.0, -0.1115]], "total_site_moment_bohr_magnetons": 0.0, "start_made_by": "the ideal lattice", "start_angstrom": {"symbols": ["Ru", "Ru", "Ru", "Ru", "Ru", "Ru", "Ru", "Ru", "Ru", "Ru", "Ru", "Ru", "Ru", "Ru", "Ru", "Ru", "Ru", "Ru", "Ru", "Ru", "Ru", "Ru", "Ru", "Ru", "Ru", "Ru", "Ru", "Ru", "Ru", "Ru", "Ru", "Ru", "Ru", "Ru", "Ru", "Ru", "Ru", "Ru", "Ru", "Ru", "Ru", "Ru", "Ru", "Ru", "Ru", "Ru", "Ru", "Ru", "Ru", "Ru", "Ru", "Ru", "Ru", "Ru", "Ru", "Ru", "Ru", "Ru", "Ru", "Ru", "Ru", "Ru", "Ru", "Ru", "Ru", "Ru", "Ru", "Ru", "Ru", "Ru", "Ru", "Ru", "Ru", "Ru", "Ru", "Ru", "Ru", "Ru", "Ru", "Ru", "Ru", "Ru", "Ru", "Ru", "Ru", "Ru", "Ru", "Ru", "Ru", "Ru", "Ru", "Ru", "Ru", "Ru", "Ru", "Ru"], "cell": [[10.8148, 0.0, 0.0], [-5.4074, 9.365892, 0.0], [0.0, 0.0, 12.7848]], "positions": [[0.0, 0.0, 0.0], [0.0, 1.560982, 2.1308], [0.0, 0.0, 4.2616], [0.0, 1.560982, 6.3924], [0.0, 0.0, 8.5232], [0.0, 1.560982, 10.654], [-1.35185, 2.341473, 0.0], [-1.35185, 3.902455, 2.1308], [-1.35185, 2.341473, 4.2616], [-1.35185, 3.902455, 6.3924], [-1.35185, 2.341473, 8.5232], [-1.35185, 3.902455, 10.654], [-2.7037, 4.682946, 0.0], [-2.7037, 6.243928, 2.1308], [-2.7037, 4.682946, 4.2616], [-2.7037, 6.243928, 6.3924], [-2.7037, 4.682946, 8.5232], [-2.7037, 6.243928, 10.654], [-4.05555, 7.024419, 0.0], [-4.05555, 8.585401, 2.1308], [-4.05555, 7.024419, 4.2616], [-4.05555, 8.585401, 6.3924], [-4.05555, 7.024419, 8.5232], [-4.05555, 8.585401, 10.654], [2.7037, 0.0, 0.0], [2.7037, 1.560982, 2.1308], [2.7037, 0.0, 4.2616], [2.7037, 1.560982, 6.3924], [2.7037, 0.0, 8.5232], [2.7037, 1.560982, 10.654], [1.35185, 2.341473, 0.0], [1.35185, 3.902455, 2.1308], [1.35185, 2.341473, 4.2616], [1.35185, 3.902455, 6.3924], [1.35185, 2.341473, 8.5232], [1.35185, 3.902455, 10.654], [0.0, 4.682946, 0.0], [0.0, 6.243928, 2.1308], [0.0, 4.682946, 4.2616], [0.0, 6.243928, 6.3924], [0.0, 4.682946, 8.5232], [0.0, 6.243928, 10.654], [-1.35185, 7.024419, 0.0], [-1.35185, 8.585401, 2.1308], [-1.35185, 7.024419, 4.2616], [-1.35185, 8.585401, 6.3924], [-1.35185, 7.024419, 8.5232], [-1.35185, 8.585401, 10.654], [5.4074, 0.0, 0.0], [5.4074, 1.560982, 2.1308], [5.4074, 0.0, 4.2616], [5.4074, 1.560982, 6.3924], [5.4074, 0.0, 8.5232], [5.4074, 1.560982, 10.654], [4.05555, 2.341473, 0.0], [4.05555, 3.902455, 2.1308], [4.05555, 2.341473, 4.2616], [4.05555, 3.902455, 6.3924], [4.05555, 2.341473, 8.5232], [4.05555, 3.902455, 10.654], [2.7037, 4.682946, 0.0], [2.7037, 6.243928, 2.1308], [2.7037, 4.682946, 4.2616], [2.7037, 6.243928, 6.3924], [2.7037, 4.682946, 8.5232], [2.7037, 6.243928, 10.654], [1.35185, 7.024419, 0.0], [1.35185, 8.585401, 2.1308], [1.35185, 7.024419, 4.2616], [1.35185, 8.585401, 6.3924], [1.35185, 7.024419, 8.5232], [1.35185, 8.585401, 10.654], [8.1111, 0.0, 0.0], [8.1111, 1.560982, 2.1308], [8.1111, 0.0, 4.2616], [8.1111, 1.560982, 6.3924], [8.1111, 0.0, 8.5232], [8.1111, 1.560982, 10.654], [6.75925, 2.341473, 0.0], [6.75925, 3.902455, 2.1308], [6.75925, 2.341473, 4.2616], [6.75925, 3.902455, 6.3924], [6.75925, 2.341473, 8.5232], [6.75925, 3.902455, 10.654], [5.4074, 4.682946, 0.0], [5.4074, 6.243928, 2.1308], [5.4074, 4.682946, 4.2616], [5.4074, 6.243928, 6.3924], [5.4074, 4.682946, 8.5232], [5.4074, 6.243928, 10.654], [4.05555, 7.024419, 0.0], [4.05555, 8.585401, 2.1308], [4.05555, 7.024419, 4.2616], [4.05555, 8.585401, 6.3924], [4.05555, 7.024419, 8.5232], [4.05555, 8.585401, 10.654]]}, "relaxed_by_dft_angstrom": {"symbols": ["Ru", "Ru", "Ru", "Ru", "Ru", "Ru", "Ru", "Ru", "Ru", "Ru", "Ru", "Ru", "Ru", "Ru", "Ru", "Ru", "Ru", "Ru", "Ru", "Ru", "Ru", "Ru", "Ru", "Ru", "Ru", "Ru", "Ru", "Ru", "Ru", "Ru", "Ru", "Ru", "Ru", "Ru", "Ru", "Ru", "Ru", "Ru", "Ru", "Ru", "Ru", "Ru", "Ru", "Ru", "Ru", "Ru", "Ru", "Ru", "Ru", "Ru", "Ru", "Ru", "Ru", "Ru", "Ru", "Ru", "Ru", "Ru", "Ru", "Ru", "Ru", "Ru", "Ru", "Ru", "Ru", "Ru", "Ru", "Ru", "Ru", "Ru", "Ru", "Ru", "Ru", "Ru", "Ru", "Ru", "Ru", "Ru", "Ru", "Ru", "Ru", "Ru", "Ru", "Ru", "Ru", "Ru", "Ru", "Ru", "Ru", "Ru", "Ru", "Ru", "Ru", "Ru", "Ru", "Ru"], "cell": [[10.8148, 0.0, 0.0], [-5.4074, 9.365892, 0.0], [0.0, 0.0, 12.7848]], "positions": [[-0.0, -0.0, -0.0], [0.0, 1.560982, 2.1308], [-0.0, -0.0, 4.2616], [0.0, 1.560982, 6.3924], [-0.0, -0.0, 8.5232], [0.0, 1.560982, 10.654], [-1.35185, 2.341473, -0.0], [-1.35185, 3.902455, 2.1308], [-1.35185, 2.341473, 4.2616], [-1.35185, 3.902455, 6.3924], [-1.35185, 2.341473, 8.5232], [-1.35185, 3.902455, 10.654], [-2.7037, 4.682946, -0.0], [-2.7037, 6.243928, 2.1308], [-2.7037, 4.682946, 4.2616], [-2.7037, 6.243928, 6.3924], [-2.7037, 4.682946, 8.5232], [-2.7037, 6.243928, 10.654], [-4.05555, 7.024419, -0.0], [-4.05555, 8.585401, 2.1308], [-4.05555, 7.024419, 4.2616], [-4.05555, 8.585401, 6.3924], [-4.05555, 7.024419, 8.5232], [-4.05555, 8.585401, 10.654], [2.7037, -0.0, -0.0], [2.7037, 1.560982, 2.1308], [2.7037, -0.0, 4.2616], [2.7037, 1.560982, 6.3924], [2.7037, -0.0, 8.5232], [2.7037, 1.560982, 10.654], [1.35185, 2.341473, -0.0], [1.35185, 3.902455, 2.1308], [1.35185, 2.341473, 4.2616], [1.35185, 3.902455, 6.3924], [1.35185, 2.341473, 8.5232], [1.35185, 3.902455, 10.654], [-0.0, 4.682946, -0.0], [0.0, 6.243928, 2.1308], [-0.0, 4.682946, 4.2616], [0.0, 6.243928, 6.3924], [-0.0, 4.682946, 8.5232], [0.0, 6.243928, 10.654], [-1.35185, 7.024419, -0.0], [-1.35185, 8.585401, 2.1308], [-1.35185, 7.024419, 4.2616], [-1.35185, 8.585401, 6.3924], [-1.35185, 7.024419, 8.5232], [-1.35185, 8.585401, 10.654], [5.4074, -0.0, -0.0], [5.4074, 1.560982, 2.1308], [5.4074, -0.0, 4.2616], [5.4074, 1.560982, 6.3924], [5.4074, -0.0, 8.5232], [5.4074, 1.560982, 10.654], [4.05555, 2.341473, -0.0], [4.05555, 3.902455, 2.1308], [4.05555, 2.341473, 4.2616], [4.05555, 3.902455, 6.3924], [4.05555, 2.341473, 8.5232], [4.05555, 3.902455, 10.654], [2.7037, 4.682946, -0.0], [2.7037, 6.243928, 2.1308], [2.7037, 4.682946, 4.2616], [2.7037, 6.243928, 6.3924], [2.7037, 4.682946, 8.5232], [2.7037, 6.243928, 10.654], [1.35185, 7.024419, -0.0], [1.35185, 8.585401, 2.1308], [1.35185, 7.024419, 4.2616], [1.35185, 8.585401, 6.3924], [1.35185, 7.024419, 8.5232], [1.35185, 8.585401, 10.654], [8.1111, -0.0, -0.0], [8.1111, 1.560982, 2.1308], [8.1111, -0.0, 4.2616], [8.1111, 1.560982, 6.3924], [8.1111, -0.0, 8.5232], [8.1111, 1.560982, 10.654], [6.75925, 2.341473, -0.0], [6.75925, 3.902455, 2.1308], [6.75925, 2.341473, 4.2616], [6.75925, 3.902455, 6.3924], [6.75925, 2.341473, 8.5232], [6.75925, 3.902455, 10.654], [5.4074, 4.682946, -0.0], [5.4074, 6.243928, 2.1308], [5.4074, 4.682946, 4.2616], [5.4074, 6.243928, 6.3924], [5.4074, 4.682946, 8.5232], [5.4074, 6.243928, 10.654], [4.05555, 7.024419, -0.0], [4.05555, 8.585401, 2.1308], [4.05555, 7.024419, 4.2616], [4.05555, 8.585401, 6.3924], [4.05555, 7.024419, 8.5232], [4.05555, 8.585401, 10.654]]}}, {"cell": "grain with one As", "site": "in place of one Ru, 12 neighbours at 2.66–2.74 Å and the next at 3.79", "energy_from_the_grain_eV": 0.0, "k_mesh": [5, 5, 5], "energy_eV": -564480.6128875182, "stress_GPa": [[-0.422, 0.0, -0.0], [0.0, -0.422, -0.0], [-0.0, -0.0, -0.5997]], "total_site_moment_bohr_magnetons": 0.0, "start_made_by": "relaxation in the learned potential PET-OMat", "start_angstrom": {"symbols": ["As", "Ru", "Ru", "Ru", "Ru", "Ru", "Ru", "Ru", "Ru", "Ru", "Ru", "Ru", "Ru", "Ru", "Ru", "Ru", "Ru", "Ru", "Ru", "Ru", "Ru", "Ru", "Ru", "Ru", "Ru", "Ru", "Ru", "Ru", "Ru", "Ru", "Ru", "Ru", "Ru", "Ru", "Ru", "Ru", "Ru", "Ru", "Ru", "Ru", "Ru", "Ru", "Ru", "Ru", "Ru", "Ru", "Ru", "Ru", "Ru", "Ru", "Ru", "Ru", "Ru", "Ru", "Ru", "Ru", "Ru", "Ru", "Ru", "Ru", "Ru", "Ru", "Ru", "Ru", "Ru", "Ru", "Ru", "Ru", "Ru", "Ru", "Ru", "Ru", "Ru", "Ru", "Ru", "Ru", "Ru", "Ru", "Ru", "Ru", "Ru", "Ru", "Ru", "Ru", "Ru", "Ru", "Ru", "Ru", "Ru", "Ru", "Ru", "Ru", "Ru", "Ru", "Ru", "Ru"], "cell": [[10.8148, 0.0, 0.0], [-5.4074, 9.365892, 0.0], [0.0, 0.0, 12.7848]], "positions": [[0.000944, 0.003896, 0.004883], [0.000944, 1.572248, 2.155987], [0.000944, 0.003896, 4.256255], [0.000944, 1.561935, 6.397283], [0.000944, 0.003896, 8.538312], [0.000944, 1.572248, 10.638579], [-1.378922, 2.372697, 0.004883], [-1.350749, 3.90893, 2.141887], [-1.352411, 2.346515, 4.270434], [-1.351179, 3.9074, 6.397283], [-1.352411, 2.346515, 8.524132], [-1.350749, 3.90893, 10.652679], [-2.697267, 4.690012, 0.004883], [-2.700444, 6.246671, 2.141887], [-2.702692, 4.686879, 4.267933], [-2.701984, 6.247064, 6.397283], [-2.702692, 4.686879, 8.526633], [-2.700444, 6.246671, 10.652679], [-4.044947, 6.990389, 0.004883], [-4.048223, 8.585612, 2.155987], [-4.054366, 7.026439, 4.270434], [-4.057155, 8.590769, 6.397283], [-4.054366, 7.026439, 8.524132], [-4.048223, 8.585612, 10.638579], [2.742318, 0.014495, 0.004883], [2.702403, 1.563585, 2.136142], [2.706389, 0.004627, 4.270434], [2.70354, 1.564241, 6.397283], [2.706389, 0.004627, 8.524132], [2.702403, 1.563585, 10.658424], [1.380809, 2.372697, 0.004883], [1.352637, 3.90893, 2.141887], [1.354299, 2.346515, 4.270434], [1.353067, 3.9074, 6.397283], [1.354299, 2.346515, 8.524132], [1.352637, 3.90893, 10.652679], [0.000944, 4.683761, 0.004883], [0.000944, 6.247824, 2.134661], [0.000944, 4.688991, 4.267942], [0.000944, 6.247824, 6.397283], [0.000944, 4.688991, 8.526624], [0.000944, 6.247824, 10.659905], [-1.353575, 7.029856, 0.004883], [-1.348751, 8.587872, 2.141887], [-1.349045, 7.027241, 4.267942], [-1.349861, 8.589009, 6.397283], [-1.349045, 7.027241, 8.526624], [-1.348751, 8.587872, 10.652679], [5.408344, -0.002442, 0.004883], [5.408344, 1.565932, 2.138713], [5.408344, 0.003823, 4.267933], [5.408344, 1.565723, 6.397283], [5.408344, 0.003823, 8.526633], [5.408344, 1.565932, 10.655853], [4.055809, 2.344974, 0.004883], [4.057406, 3.905825, 2.138713], [4.054909, 2.344454, 4.266586], [4.057225, 3.905929, 6.397283], [4.054909, 2.344454, 8.52798], [4.057406, 3.905825, 10.655853], [2.699155, 4.690012, 0.004883], [2.702332, 6.246671, 2.141887], [2.70458, 4.686879, 4.267933], [2.703872, 6.247064, 6.397283], [2.70458, 4.686879, 8.526633], [2.702332, 6.246671, 10.652679], [1.355463, 7.029856, 0.004883], [1.350639, 8.587872, 2.141887], [1.350933, 7.027241, 4.267942], [1.351749, 8.589009, 6.397283], [1.350933, 7.027241, 8.526624], [1.350639, 8.587872, 10.652679], [8.07437, 0.014495, 0.004883], [8.114285, 1.563585, 2.136142], [8.110299, 0.004627, 4.270434], [8.113148, 1.564241, 6.397283], [8.110299, 0.004627, 8.524132], [8.114285, 1.563585, 10.658424], [6.760879, 2.344974, 0.004883], [6.759282, 3.905825, 2.138713], [6.761779, 2.344454, 4.266586], [6.759462, 3.905929, 6.397283], [6.761779, 2.344454, 8.52798], [6.759282, 3.905825, 10.655853], [5.408344, 4.687633, 0.004883], [5.408344, 6.250412, 2.136142], [5.408344, 4.688673, 4.266586], [5.408344, 6.249099, 6.397283], [5.408344, 4.688673, 8.52798], [5.408344, 6.250412, 10.658424], [4.046835, 6.990389, 0.004883], [4.050111, 8.585612, 2.155987], [4.056254, 7.026439, 4.270434], [4.059043, 8.590769, 6.397283], [4.056254, 7.026439, 8.524132], [4.050111, 8.585612, 10.638579]]}, "relaxed_by_dft_angstrom": {"symbols": ["As", "Ru", "Ru", "Ru", "Ru", "Ru", "Ru", "Ru", "Ru", "Ru", "Ru", "Ru", "Ru", "Ru", "Ru", "Ru", "Ru", "Ru", "Ru", "Ru", "Ru", "Ru", "Ru", "Ru", "Ru", "Ru", "Ru", "Ru", "Ru", "Ru", "Ru", "Ru", "Ru", "Ru", "Ru", "Ru", "Ru", "Ru", "Ru", "Ru", "Ru", "Ru", "Ru", "Ru", "Ru", "Ru", "Ru", "Ru", "Ru", "Ru", "Ru", "Ru", "Ru", "Ru", "Ru", "Ru", "Ru", "Ru", "Ru", "Ru", "Ru", "Ru", "Ru", "Ru", "Ru", "Ru", "Ru", "Ru", "Ru", "Ru", "Ru", "Ru", "Ru", "Ru", "Ru", "Ru", "Ru", "Ru", "Ru", "Ru", "Ru", "Ru", "Ru", "Ru", "Ru", "Ru", "Ru", "Ru", "Ru", "Ru", "Ru", "Ru", "Ru", "Ru", "Ru", "Ru"], "cell": [[10.8148, 0.0, 0.0], [-5.4074, 9.365892, 0.0], [0.0, 0.0, 12.7848]], "positions": [[0.000944, 0.003896, 0.004883], [0.000944, 1.573024, 2.157053], [0.000944, 0.003896, 4.258907], [0.000944, 1.56352, 6.397283], [0.000944, 0.003896, 8.535659], [0.000944, 1.573024, 10.637513], [-1.379101, 2.368089, 0.004883], [-1.352777, 3.907543, 2.140296], [-1.354219, 2.34829, 4.27], [-1.352484, 3.90732, 6.397283], [-1.354219, 2.34829, 8.524566], [-1.352777, 3.907543, 10.65427], [-2.69993, 4.688474, 0.004883], [-2.70266, 6.245608, 2.140296], [-2.702571, 4.686949, 4.270355], [-2.702706, 6.245973, 6.397283], [-2.702571, 4.686949, 8.524211], [-2.70266, 6.245608, 10.65427], [-4.049028, 6.992538, 0.004883], [-4.047552, 8.585225, 2.157053], [-4.053733, 7.023986, 4.27], [-4.055782, 8.589976, 6.397283], [-4.053733, 7.023986, 8.524566], [-4.047552, 8.585225, 10.637513], [2.738417, 0.016954, 0.004883], [2.707893, 1.566754, 2.140253], [2.708829, 0.005305, 4.27], [2.702492, 1.563636, 6.397283], [2.708829, 0.005305, 8.524566], [2.707893, 1.566754, 10.654313], [1.380989, 2.368089, 0.004883], [1.354665, 3.907543, 2.140296], [1.356107, 2.34829, 4.27], [1.354372, 3.90732, 6.397283], [1.356107, 2.34829, 8.524566], [1.354665, 3.907543, 10.65427], [0.000944, 4.682883, 0.004883], [0.000944, 6.247824, 2.13634], [0.000944, 4.687114, 4.265559], [0.000944, 6.247824, 6.397283], [0.000944, 4.687114, 8.529007], [0.000944, 6.247824, 10.658226], [-1.354335, 7.030295, 0.004883], [-1.348938, 8.590322, 2.140296], [-1.350671, 7.02818, 4.265559], [-1.349278, 8.59018, 6.397283], [-1.350671, 7.02818, 8.529007], [-1.348938, 8.590322, 10.65427], [5.408344, 0.000633, 0.004883], [5.408344, 1.564827, 2.139617], [5.408344, 0.003683, 4.270355], [5.408344, 1.566217, 6.397283], [5.408344, 0.003683, 8.524211], [5.408344, 1.564827, 10.654949], [4.0537, 2.343756, 0.004883], [4.05645, 3.906377, 2.139617], [4.053475, 2.343626, 4.265902], [4.057653, 3.905682, 6.397283], [4.053475, 2.343626, 8.528664], [4.05645, 3.906377, 10.654949], [2.701818, 4.688474, 0.004883], [2.704548, 6.245608, 2.140296], [2.704459, 4.686949, 4.270355], [2.704594, 6.245973, 6.397283], [2.704459, 4.686949, 8.524211], [2.704548, 6.245608, 10.65427], [1.356223, 7.030295, 0.004883], [1.350826, 8.590322, 2.140296], [1.352559, 7.02818, 4.265559], [1.351166, 8.59018, 6.397283], [1.352559, 7.02818, 8.529007], [1.350826, 8.590322, 10.65427], [8.078271, 0.016954, 0.004883], [8.108795, 1.566754, 2.140253], [8.107859, 0.005305, 4.27], [8.114196, 1.563636, 6.397283], [8.107859, 0.005305, 8.524566], [8.108795, 1.566754, 10.654313], [6.762988, 2.343756, 0.004883], [6.760238, 3.906377, 2.139617], [6.763213, 2.343626, 4.265902], [6.759035, 3.905682, 6.397283], [6.763213, 2.343626, 8.528664], [6.760238, 3.906377, 10.654949], [5.408344, 4.690068, 0.004883], [5.408344, 6.244073, 2.140253], [5.408344, 4.690328, 4.265902], [5.408344, 6.250309, 6.397283], [5.408344, 4.690328, 8.528664], [5.408344, 6.244073, 10.654313], [4.050916, 6.992538, 0.004883], [4.04944, 8.585225, 2.157053], [4.055621, 7.023986, 4.27], [4.05767, 8.589976, 6.397283], [4.055621, 7.023986, 8.524566], [4.04944, 8.585225, 10.637513]]}}, {"cell": "close-packed stack, pure, with no fault", "k_mesh": [17, 17, 6], "energy_eV": -141376.86864928063, "stress_GPa": [[-0.0061, -0.0, -0.0], [-0.0, -0.0061, 0.0], [-0.0, 0.0, -0.0593]], "total_site_moment_bohr_magnetons": 0.0, "start_made_by": "the ideal lattice", "start_angstrom": {"symbols": ["Ru", "Ru", "Ru", "Ru", "Ru", "Ru", "Ru", "Ru", "Ru", "Ru", "Ru", "Ru", "Ru", "Ru", "Ru", "Ru", "Ru", "Ru", "Ru", "Ru", "Ru", "Ru", "Ru", "Ru"], "cell": [[5.408, 0.0, 0.0], [2.704, 4.683465, 0.0], [0.0, 0.0, 12.786]], "positions": [[0.0, 0.0, 0.0], [6.76, 3.902888, 2.131], [1.352, 2.341733, 0.0], [5.408, 1.561155, 2.131], [2.704, 0.0, 0.0], [4.056, 3.902888, 2.131], [4.056, 2.341733, 0.0], [2.704, 1.561155, 2.131], [0.0, 0.0, 4.262], [6.76, 3.902888, 6.393], [1.352, 2.341733, 4.262], [5.408, 1.561155, 6.393], [2.704, 0.0, 4.262], [4.056, 3.902888, 6.393], [4.056, 2.341733, 4.262], [2.704, 1.561155, 6.393], [0.0, 0.0, 8.524], [6.76, 3.902888, 10.655], [1.352, 2.341733, 8.524], [5.408, 1.561155, 10.655], [2.704, 0.0, 8.524], [4.056, 3.902888, 10.655], [4.056, 2.341733, 8.524], [2.704, 1.561155, 10.655]]}, "relaxed_by_dft_angstrom": {"symbols": ["Ru", "Ru", "Ru", "Ru", "Ru", "Ru", "Ru", "Ru", "Ru", "Ru", "Ru", "Ru", "Ru", "Ru", "Ru", "Ru", "Ru", "Ru", "Ru", "Ru", "Ru", "Ru", "Ru", "Ru"], "cell": [[5.408, 0.0, 0.0], [2.704, 4.683465, 0.0], [0.0, 0.0, 12.786]], "positions": [[-0.0, 0.0, -0.0], [6.76, 3.902888, 2.131], [1.352, 2.341733, -0.0], [5.408, 1.561155, 2.131], [2.704, 0.0, -0.0], [4.056, 3.902888, 2.131], [4.056, 2.341733, -0.0], [2.704, 1.561155, 2.131], [-0.0, 0.0, 4.262], [6.76, 3.902888, 6.393], [1.352, 2.341733, 4.262], [5.408, 1.561155, 6.393], [2.704, 0.0, 4.262], [4.056, 3.902888, 6.393], [4.056, 2.341733, 4.262], [2.704, 1.561155, 6.393], [-0.0, 0.0, 8.524], [6.76, 3.902888, 10.655], [1.352, 2.341733, 8.524], [5.408, 1.561155, 10.655], [2.704, 0.0, 8.524], [4.056, 3.902888, 10.655], [4.056, 2.341733, 8.524], [2.704, 1.561155, 10.655]]}}, {"cell": "close-packed stack, pure, with a fault", "k_mesh": [17, 17, 6], "energy_eV": -141375.7587891387, "stress_GPa": [[0.8181, -0.0008, 0.0001], [-0.0008, 0.8171, -0.0001], [0.0001, -0.0001, -4.6224]], "total_site_moment_bohr_magnetons": 0.0, "start_made_by": "the ideal lattice", "start_angstrom": {"symbols": ["Ru", "Ru", "Ru", "Ru", "Ru", "Ru", "Ru", "Ru", "Ru", "Ru", "Ru", "Ru", "Ru", "Ru", "Ru", "Ru", "Ru", "Ru", "Ru", "Ru", "Ru", "Ru", "Ru", "Ru"], "cell": [[5.408, 0.0, 0.0], [2.704, 4.683465, 0.0], [-1.352, 0.780578, 12.786]], "positions": [[0.0, 0.0, 0.0], [6.76, 3.902888, 2.131], [1.352, 2.341733, 0.0], [5.408, 1.561155, 2.131], [2.704, 0.0, 0.0], [4.056, 3.902888, 2.131], [4.056, 2.341733, 0.0], [2.704, 1.561155, 2.131], [2.704, 4.683465, 4.262], [1.352, 3.902888, 6.393], [1.352, 2.341733, 4.262], [0.0, 1.561155, 6.393], [5.408, 4.683465, 4.262], [4.056, 3.902888, 6.393], [4.056, 2.341733, 4.262], [2.704, 1.561155, 6.393], [2.704, 4.683465, 8.524], [1.352, 3.902888, 10.655], [1.352, 2.341733, 8.524], [0.0, 1.561155, 10.655], [5.408, 4.683465, 8.524], [4.056, 3.902888, 10.655], [4.056, 2.341733, 8.524], [2.704, 1.561155, 10.655]]}, "relaxed_by_dft_angstrom": {"symbols": ["Ru", "Ru", "Ru", "Ru", "Ru", "Ru", "Ru", "Ru", "Ru", "Ru", "Ru", "Ru", "Ru", "Ru", "Ru", "Ru", "Ru", "Ru", "Ru", "Ru", "Ru", "Ru", "Ru", "Ru"], "cell": [[5.408, 0.0, 0.0], [2.704, 4.683465, 0.0], [-1.352, 0.780578, 12.786]], "positions": [[3.4e-05, -2e-05, 0.042559], [6.760016, 3.902878, 2.158645], [1.352034, 2.341713, 0.042559], [5.408016, 1.561146, 2.158645], [2.704034, -2e-05, 0.042559], [4.056016, 3.902878, 2.158645], [4.056034, 2.341713, 0.042559], [2.704016, 1.561146, 2.158645], [2.704011, 4.683459, 4.260442], [1.351989, 3.902894, 6.394558], [1.352011, 2.341726, 4.260442], [-1.1e-05, 1.561162, 6.394558], [5.408011, 4.683459, 4.260442], [4.055989, 3.902894, 6.394558], [4.056011, 2.341726, 4.260442], [2.703989, 1.561162, 6.394558], [2.703984, 4.683475, 8.496355], [1.351966, 3.902908, 10.612441], [1.351984, 2.341742, 8.496355], [-3.4e-05, 1.561175, 10.612441], [5.407984, 4.683475, 8.496355], [4.055966, 3.902908, 10.612441], [4.055984, 2.341742, 8.496355], [2.703966, 1.561175, 10.612441]]}}, {"cell": "close-packed stack, one As, with no fault", "k_mesh": [13, 13, 5], "energy_eV": -140349.81540872698, "stress_GPa": [[-0.0292, 0.0, -0.0], [0.0, -0.0292, -0.0], [-0.0, -0.0, -0.5525]], "total_site_moment_bohr_magnetons": 0.0, "start_made_by": "relaxation in the learned potential PET-OMat", "start_angstrom": {"symbols": ["As", "Ru", "Ru", "Ru", "Ru", "Ru", "Ru", "Ru", "Ru", "Ru", "Ru", "Ru", "Ru", "Ru", "Ru", "Ru", "Ru", "Ru", "Ru", "Ru", "Ru", "Ru", "Ru", "Ru"], "cell": [[5.414, 0.0, 0.0], [2.707, 4.688662, 0.0], [0.0, 0.0, 12.801]], "positions": [[-0.012627, -0.014482, -0.005567], [6.758219, 3.877846, 2.164907], [1.321265, 2.259837, -0.005567], [5.386804, 1.552953, 2.164907], [2.76481, 0.003543, -0.005567], [4.059095, 3.90308, 2.164907], [3.997045, 2.381837, -0.005567], [2.694373, 1.548406, 2.130639], [-0.012627, -0.014482, 4.258242], [6.759383, 3.892227, 6.394933], [1.342453, 2.322926, 4.272538], [5.398677, 1.544754, 6.394933], [2.699579, -0.009652, 4.272538], [4.046059, 3.896897, 6.394933], [4.041087, 2.331943, 4.272538], [2.694373, 1.548406, 6.394933], [-0.012627, -0.014482, 8.531624], [6.758219, 3.877846, 10.624958], [1.342453, 2.322926, 8.517328], [5.386804, 1.552953, 10.624958], [2.699579, -0.009652, 8.517328], [4.059095, 3.90308, 10.624958], [4.041087, 2.331943, 8.517328], [2.694373, 1.548406, 10.659227]]}, "relaxed_by_dft_angstrom": {"symbols": ["As", "Ru", "Ru", "Ru", "Ru", "Ru", "Ru", "Ru", "Ru", "Ru", "Ru", "Ru", "Ru", "Ru", "Ru", "Ru", "Ru", "Ru", "Ru", "Ru", "Ru", "Ru", "Ru", "Ru"], "cell": [[5.414, 0.0, 0.0], [2.707, 4.688662, 0.0], [0.0, 0.0, 12.801]], "positions": [[-0.012627, -0.014482, -0.005567], [6.762135, 3.878763, 2.154945], [1.326591, 2.258352, -0.005567], [5.38564, 1.549103, 2.154945], [2.763432, 0.008899, -0.005567], [4.056343, 3.906013, 2.154945], [3.993095, 2.377966, -0.005567], [2.694373, 1.548406, 2.139782], [-0.012627, -0.014482, 4.26522], [6.758851, 3.892881, 6.394933], [1.344385, 2.320395, 4.266195], [5.399509, 1.544888, 6.394933], [2.700805, -0.006713, 4.266195], [4.045758, 3.89611, 6.394933], [4.037929, 2.331535, 4.266195], [2.694373, 1.548406, 6.394933], [-0.012627, -0.014482, 8.524645], [6.762135, 3.878763, 10.634921], [1.344385, 2.320395, 8.523671], [5.38564, 1.549103, 10.634921], [2.700805, -0.006713, 8.523671], [4.056343, 3.906013, 10.634921], [4.037929, 2.331535, 8.523671], [2.694373, 1.548406, 10.650083]]}}, {"cell": "close-packed stack, one As in layer 1 from a fault", "k_mesh": [13, 13, 5], "energy_eV": -140349.28736363607, "stress_GPa": [[0.3785, -0.0573, -0.0751], [-0.0573, 0.3304, 0.0728], [-0.0751, 0.0728, -5.4578]], "total_site_moment_bohr_magnetons": 0.0, "start_made_by": "relaxation in the learned potential PET-OMat", "start_angstrom": {"symbols": ["As", "Ru", "Ru", "Ru", "Ru", "Ru", "Ru", "Ru", "Ru", "Ru", "Ru", "Ru", "Ru", "Ru", "Ru", "Ru", "Ru", "Ru", "Ru", "Ru", "Ru", "Ru", "Ru", "Ru"], "cell": [[5.414, 0.0, 0.0], [2.707, 4.688662, 0.0], [-1.3535, 0.781444, 12.801]], "positions": [[0.004041, 0.01805, -0.050734], [6.763421, 3.943954, 2.183401], [1.448363, 2.521336, 0.01466], [5.441783, 1.576957, 2.184298], [2.527769, 0.010885, 0.01525], [4.051206, 3.905869, 2.183637], [4.160289, 2.204213, 0.015442], [2.711942, 1.579269, 2.147374], [2.712874, 4.705004, 4.257767], [1.359889, 3.927677, 6.376947], [1.366152, 2.369606, 4.266573], [0.007479, 1.58068, 6.376303], [5.407676, 4.706463, 4.262987], [4.063535, 3.921456, 6.383316], [4.069137, 2.350924, 4.262886], [2.711225, 1.577732, 6.364146], [2.717041, 4.708598, 8.470254], [1.36487, 3.87794, 10.561859], [1.359848, 2.360804, 8.493047], [0.040286, 1.60856, 10.562395], [5.418651, 4.700294, 8.470964], [4.066805, 3.921644, 10.630045], [4.060093, 2.361698, 8.470333], [2.670629, 1.595811, 10.56084]]}, "relaxed_by_dft_angstrom": {"symbols": ["As", "Ru", "Ru", "Ru", "Ru", "Ru", "Ru", "Ru", "Ru", "Ru", "Ru", "Ru", "Ru", "Ru", "Ru", "Ru", "Ru", "Ru", "Ru", "Ru", "Ru", "Ru", "Ru", "Ru"], "cell": [[5.414, 0.0, 0.0], [2.707, 4.688662, 0.0], [-1.3535, 0.781444, 12.801]], "positions": [[-0.000371, 0.007039, -0.037217], [6.769718, 3.951675, 2.17355], [1.439045, 2.520265, 0.016489], [5.446989, 1.571245, 2.174948], [2.516331, 0.001651, 0.011771], [4.047667, 3.90403, 2.179805], [4.172037, 2.197721, 0.012245], [2.71502, 1.579469, 2.132435], [2.715608, 4.705082, 4.258966], [1.361679, 3.927278, 6.383151], [1.370465, 2.371751, 4.25745], [0.006306, 1.580787, 6.383187], [5.4054, 4.706878, 4.249245], [4.06569, 3.923073, 6.390686], [4.070911, 2.347899, 4.251465], [2.71326, 1.576667, 6.355692], [2.717099, 4.710862, 8.467657], [1.364851, 3.884015, 10.575547], [1.358595, 2.362203, 8.512933], [0.033497, 1.618745, 10.575693], [5.419507, 4.70282, 8.476528], [4.073475, 3.928388, 10.614226], [4.055926, 2.362896, 8.476489], [2.666301, 1.592985, 10.571051]]}}, {"cell": "close-packed stack, one As in layer 2 from a fault", "k_mesh": [13, 13, 5], "energy_eV": -140349.02110476766, "stress_GPa": [[0.8746, -0.0831, -0.0269], [-0.0831, 0.7792, 0.0159], [-0.0269, 0.0159, -4.5375]], "total_site_moment_bohr_magnetons": 0.0, "start_made_by": "relaxation in the learned potential PET-OMat", "start_angstrom": {"symbols": ["Ru", "As", "Ru", "Ru", "Ru", "Ru", "Ru", "Ru", "Ru", "Ru", "Ru", "Ru", "Ru", "Ru", "Ru", "Ru", "Ru", "Ru", "Ru", "Ru", "Ru", "Ru", "Ru", "Ru"], "cell": [[5.414, 0.0, 0.0], [2.707, 4.688662, 0.0], [-1.3535, 0.781444, 12.801]], "positions": [[0.024461, 0.052684, -0.004139], [6.759651, 3.926423, 2.126489], [1.362562, 2.308377, -0.003344], [5.424575, 1.643937, 2.175068], [2.649699, 0.02118, -0.005319], [3.985575, 3.900693, 2.17553], [4.054462, 2.354609, 0.057681], [2.74776, 1.528037, 2.17584], [2.691685, 4.716623, 4.310245], [1.345574, 3.920784, 6.396084], [1.360501, 2.357252, 4.308805], [-0.006595, 1.581652, 6.418753], [5.397908, 4.688382, 4.311108], [4.047128, 3.918643, 6.409315], [4.053867, 2.356493, 4.291644], [2.701838, 1.572251, 6.409443], [2.697697, 4.701446, 8.505414], [1.326175, 3.937474, 10.625001], [1.347161, 2.360334, 8.505429], [-0.005974, 1.575608, 10.68711], [5.407048, 4.698884, 8.509215], [4.076187, 3.929814, 10.626267], [4.05139, 2.35663, 8.49284], [2.693903, 1.549278, 10.626421]]}, "relaxed_by_dft_angstrom": {"symbols": ["Ru", "As", "Ru", "Ru", "Ru", "Ru", "Ru", "Ru", "Ru", "Ru", "Ru", "Ru", "Ru", "Ru", "Ru", "Ru", "Ru", "Ru", "Ru", "Ru", "Ru", "Ru", "Ru", "Ru"], "cell": [[5.414, 0.0, 0.0], [2.707, 4.688662, 0.0], [-1.3535, 0.781444, 12.801]], "positions": [[0.019306, 0.036248, 0.014546], [6.764396, 3.917709, 2.147457], [1.339199, 2.322599, 0.014587], [5.382177, 1.589442, 2.165644], [2.667013, 0.031732, 0.01054], [4.056145, 3.891656, 2.165457], [4.057008, 2.355046, 0.031598], [2.725488, 1.587854, 2.165469], [2.70003, 4.702395, 4.291415], [1.347005, 3.919626, 6.390747], [1.345482, 2.356504, 4.291349], [-0.011431, 1.578134, 6.417327], [5.403999, 4.703158, 4.306083], [4.051754, 3.916515, 6.412037], [4.053759, 2.356875, 4.290779], [2.702049, 1.57882, 6.412015], [2.69544, 4.705528, 8.508915], [1.330899, 3.928894, 10.609801], [1.340614, 2.358922, 8.50891], [-0.001756, 1.572621, 10.716767], [5.407453, 4.701118, 8.515858], [4.069523, 3.935856, 10.625531], [4.054451, 2.356475, 8.49254], [2.694234, 1.553762, 10.625528]]}}, {"cell": "close-packed stack, one As in layer 3 from a fault", "k_mesh": [13, 13, 5], "energy_eV": -140348.71720463355, "stress_GPa": [[0.7463, -0.0218, 0.0337], [-0.0218, 0.7671, -0.0269], [0.0337, -0.0269, -4.9586]], "total_site_moment_bohr_magnetons": 0.0, "start_made_by": "relaxation in the learned potential PET-OMat", "start_angstrom": {"symbols": ["Ru", "Ru", "Ru", "Ru", "Ru", "Ru", "Ru", "Ru", "As", "Ru", "Ru", "Ru", "Ru", "Ru", "Ru", "Ru", "Ru", "Ru", "Ru", "Ru", "Ru", "Ru", "Ru", "Ru"], "cell": [[5.414, 0.0, 0.0], [2.707, 4.688662, 0.0], [-1.3535, 0.781444, 12.801]], "positions": [[0.010259, 0.013116, 0.037004], [6.774852, 3.915857, 2.118959], [1.341307, 2.366406, 0.001799], [5.410245, 1.579727, 2.118471], [2.713505, -0.002995, 0.004954], [4.071859, 3.928869, 2.116216], [4.080378, 2.373811, 0.005347], [2.711912, 1.578783, 2.140145], [2.712808, 4.710407, 4.258802], [1.358754, 3.915144, 6.401424], [1.359871, 2.324362, 4.245311], [-0.002558, 1.583442, 6.402773], [5.44987, 4.723312, 4.245583], [4.072334, 3.928003, 6.405459], [4.030943, 2.379626, 4.245871], [2.711749, 1.579468, 6.374472], [2.711039, 4.705555, 8.472355], [1.355624, 3.909867, 10.605712], [1.359685, 2.357339, 8.488817], [0.0144, 1.587384, 10.605797], [5.422795, 4.709071, 8.485667], [4.069307, 3.922481, 10.610848], [4.061546, 2.36017, 8.4856], [2.702533, 1.586236, 10.586583]]}, "relaxed_by_dft_angstrom": {"symbols": ["Ru", "Ru", "Ru", "Ru", "Ru", "Ru", "Ru", "Ru", "As", "Ru", "Ru", "Ru", "Ru", "Ru", "Ru", "Ru", "Ru", "Ru", "Ru", "Ru", "Ru", "Ru", "Ru", "Ru"], "cell": [[5.414, 0.0, 0.0], [2.707, 4.688662, 0.0], [-1.3535, 0.781444, 12.801]], "positions": [[0.014011, 0.011555, 0.0312], [6.786018, 3.91102, 2.120766], [1.332875, 2.368721, 0.009724], [5.401647, 1.574067, 2.120856], [2.712911, -0.008401, 0.009173], [4.073819, 3.939263, 2.115936], [4.08345, 2.382998, 0.009569], [2.712736, 1.579149, 2.127757], [2.709032, 4.706007, 4.244049], [1.366047, 3.914758, 6.398172], [1.347065, 2.292646, 4.245291], [-0.012578, 1.57705, 6.39792], [5.481456, 4.729089, 4.242888], [4.070401, 3.937448, 6.402482], [4.010826, 2.407466, 4.242703], [2.712511, 1.579175, 6.39633], [2.709027, 4.706289, 8.48752], [1.352523, 3.900171, 10.604227], [1.360346, 2.353526, 8.486221], [0.022205, 1.592249, 10.604319], [5.426661, 4.711372, 8.484417], [4.07245, 3.920518, 10.617075], [4.059848, 2.360613, 8.483955], [2.699728, 1.588692, 10.581416]]}}], "run_times": ["r²SCAN lattice constants in the DFT code (2 atoms): 54 s on 16 vCPUs (Intel Xeon).", "r²SCAN equation of state in the DFT code (2 atoms): 19 s on 16 vCPUs (AMD EPYC).", "vibrations with the learned potential PET-OMat (96 atoms): 56 s on 16 vCPUs (AMD EPYC).", "search for sites, and vibrations, with the learned potential PET-OMat (96 atoms): 59 s on 16 vCPUs (Intel Xeon).", "r²SCAN relaxation, 7 runs (24 to 96 atoms): 39 to 817 s each on 16 vCPUs (AMD EPYC, Intel Xeon).", "r²SCAN relaxation (24 atoms): 171 s on 60 vCPUs (AMD EPYC).", "search for states of lower symmetry with the learned potential PET-OMat (24 atoms): 18 s on 16 vCPUs (Intel Xeon)."]}